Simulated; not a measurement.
{"formula": "MgSb2O4", "space_group": "P4_2/mbc", "property": "point defect", "of": {"defect": "interstitial Sb"}, "method": {"name": "r²SCAN supercell at one k-point, searched from several starting structures in PBEsol, corrected for its size, and set against HSE06's band edges", "program": "VASP 6.6.1, with our DFT code for the band edges and the permittivity, and pydefect 0.10.1 for the correction", "known_error": "This sort of defect wasn't checked systematically, but donors' levels deeper than 0.1 eV were 0.4 eV from measured ones on average, and anion vacancies' 0.6 eV; formation energies were 0.5 eV off for Schottky and Frenkel pairs, nearly all in halides, and a like calculation of neutral oxygen vacancies was 0.8 eV off."}, "notes": ["Charges from +3 to −1 were calculated, in a supercell of 56 atoms whose images lie 10.4 Å apart. There, at one mean-value k-point, away from Γ, VASP relaxed 20 defect structures with PBEsol, and then, with r²SCAN, the best at each charge that the defect held. A relaxation stops, often at its first step in the second functional, once it is predicted to gain under 4 meV more in the first or 8 meV in the second, and that gain is counted. One that runs out of steps may have up to 50 meV left. The size correction (after Kumagai and Oba) uses a static permittivity of 8.3 to 10.5 by axis.", "The remaining notes are on the crystal's structure and ground state.", "The gap in r²SCAN is typically 20 to 30% too narrow, by our tests."], "caution": "Some of these results are doubtful; see the notes after them.", "values": {"host_band_gap_eV": 3.42, "stable_charges": [3, 2, 1, 0, -1], "further_charges_may_be_stable": true, "transition_levels": [{"charges": "+3/+2", "above_valence_band_eV": 1.73, "below_conduction_band_eV": 1.69}, {"charges": "+2/+1", "above_valence_band_eV": 1.79, "below_conduction_band_eV": 1.63}, {"charges": "+1/0", "above_valence_band_eV": 2.18, "below_conduction_band_eV": 1.25}, {"charges": "0/-1", "above_valence_band_eV": 2.65, "below_conduction_band_eV": 0.77}], "formation_energy_with_fermi_level_at_valence_band_top_eV": {"+3": -1.42, "+2": 0.31, "+1": 2.11, "0": 4.29, "-1": 6.94}, "formation_energy_with_fermi_level_in_mid_gap_eV": 3.72, "growth_for_these_energies": {"favours_the_defect": "most", "chemical_potentials_from_elements_at_0_K_eV": {"Sb": 0.0}, "in_equilibrium_with": ["elemental Sb"]}, "opposite_growth": {"chemical_potentials_from_elements_at_0_K_eV": {"Sb": -0.52}, "in_equilibrium_with": ["solid Mg₄Sb₂O₉ from Alexandria", "solid MgSb₂O₆ from the Materials Project"], "adds_to_formation_energy_eV": 0.52}, "unpaired_electrons": {"+3": 0, "+2": 1, "+1": 0, "0": 1, "-1": 0}, "capture_of_a_carrier": {"charge_before": 2, "captures": "hole", "zero_phonon_line_eV": 1.73, "relaxation_energy_eV": 0.88, "mean_phonon_energy_meV": 59, "huang_rhys_factor": null, "classical_barrier_to_nonradiative_capture_eV": 0.2, "emission_peak_if_radiative_eV": 0.85, "emission_width_at_300_K_eV": 0.6}}, "structure": {"cell": {"a": 8.506, "c": 5.957}, "sites": [["Mg", "4d", 0, 0.5, 0.25], ["Sb", "8h", 0.1651, 0.1751, 0], ["O", "8g", 0.1773, 0.6773, 0.25], ["O", "8h", 0.1341, 0.4002, 0]], "relaxed_in": "r²SCAN", "starting_structure": "a calculated one from the Materials Project"}, "ground_state": {"method": "r²SCAN", "program": "our DFT code", "energy_above_hull_meV_per_atom": 0, "magnetic_order": "none"}, "notes_on_the_results": {"notes": ["Aligned by the mean electrostatic potential, HSE06's valence-band top lies 0.44 eV below r²SCAN's, and its conduction-band bottom 0.18 eV above r²SCAN's, whose gap is 2.81 eV with the supercell's settings. These values leave out spin–orbit coupling, which narrows the ground state's gap by 0.02 eV. Unless it is said below, a deep level stays put while those edges move, so its depth changes by that edge's shift.", "At a charge of +3, it has 4 O at 2.01 to 2.16 Å, and one Sb atom has moved 1.5 Å away from it. At a charge of +2, with one unpaired electron and 70% of the atoms' spin on two Sb and three O, it has 3 O at 1.98 to 2.13 Å, and one Sb atom has moved 1.5 Å away from it. At a charge of +1, it has 2 O at 2.00 to 2.14 Å, and one Sb atom has moved 1.1 Å away from it. At a charge of 0, with one unpaired electron and 51% of the atoms' spin on one Sb, it has 1 O at 2.01 Å, and one Sb atom has moved 1.3 Å away from it. At a charge of −1, it has 1 O at 2.08 Å, and one Sb atom has moved 1.2 Å away from it.", "At a charge of +2 the defect can capture a hole from the valence-band top, which frees 1.73 eV. The atoms then move, by 10.6 amu^½ Å in mass-weighted distance, and give 0.88 eV to phonons, so the emission peaks at 0.85 eV. Of that relaxation, 0.60 eV is the correction for the cell's size, mostly for the ions' polarisation beyond it. The motion and its forces are only those within the cell. By the forces that set off that motion, the phonons' mean energy is 59 meV, and so the Huang–Rhys factor is 15. That makes the band 0.54 eV wide at half its height in the cold, and 0.60 eV at 300 K. The two states' parabolas cross 0.20 eV up, which is the classical barrier to capture without light. Any error in HSE06's gap passes into these energies. Stiff modes rule the phonons' mean energy, and far softer ones the atoms' motion, so that Huang–Rhys factor can't be trusted. In our tests in GaN, this method's emission peaks were 0.15 to 0.9 eV too low.", "At a charge of −1 at least one starting structure didn't settle, or rearranged the whole cell, and is left out. The search stops at a charge of +3, though the defect has more electrons to lose. So a level may be missing, and the formation energy too high where the Fermi level is low.", "O₂ is taken as no richer than at 1000 K and 1 bar, and all else is at 0 K. With the Fermi level less than 0.47 eV above the valence-band top its energy is below zero, so it would form until it had pushed the Fermi level back.", "The size correction reaches 2.4 eV, so the energy at a charge of +3 is less sure. The charge +2 is stable by only 0.03 eV, which is within this method's error, so it may not be stable at all. Each charge's spin was chosen in PBEsol, at a k-point that splits degenerate levels, so a higher one may be the true one. Only its likeliest places were calculated, so a lower one may have been missed. Only the nearest neighbours are listed, so longer bonds may be left out. HSE06 often makes so wide a gap too narrow, by a few tenths of an eV or, in the widest, by over 2 eV, so levels may lie further from one edge or both than is given, and one just inside the true gap may be missed. The edges' error also passes into the formation energies of charged states, and of those with a shallow or localised carrier."]}, "run_times": {"this_property": ["Our DFT code, r²SCAN single point (28 atoms, 24 k-points): 15 s on 4 vCPUs (Intel Xeon Platinum 8175M).", "Our DFT code, HSE06 single point (28 atoms, 36 k-points): 1.9 min on 16 vCPUs (AMD EPYC).", "Our DFT code, r²SCAN single point with band energies (28 atoms, 54 k-points, bands at 4 k-points): 14 s on 4 vCPUs (Intel Xeon 6975P-C).", "Our DFT code, r²SCAN DFPT Γ-point phonons, permittivity and Born charges with their ground state (28 atoms, 54 k-points, further k-points of its own for the field's response): 5.7 min on 4 vCPUs (AMD EPYC 9R45).", "pydefect, finite-size charge corrections, 24 runs: 2 to 4 s each on 4 vCPUs, summing to 58 s.", "Its runs, timed or not, include those on the perfect crystal, and any on an element, but not those behind its hull of competing phases."]}}